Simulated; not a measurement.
{"material": "TiH₂ on ZnO(10-10)", "family": "contacts to zinc oxide and gallium oxide", "design": {"semiconductor": "ZnO", "face": "(10-10)", "contact": "TiH2"}, "name": "TiH₂ on ZnO(10-10)", "semiconductor": "ZnO", "semiconductor_face": "(10-10)", "contact": "TiH2", "contact_structure": "relaxed from COD 2310984", "contact_space_group": "I4/mmm", "spin": "none, so any magnetic order is left out", "terminating_element": null, "segregated_element": null, "method": "Periodic cells of alternating semiconductor and contact, each with two interfaces and its own orientation of the contact, which takes the strain. The learned potential PET-MAD chose each cell's endings and arrangement. Our DFT code then relaxed all but the semiconductor's middle in r²SCAN (PAW, 480 eV). A barrier joins r²SCAN's Fermi level to the bulk's HSE06 band edges through the electrostatic potential in that middle, with spin–orbit coupling in the valence edge. It and the interface energy are means of the cell's two interfaces. The interface energy is against the bulk semiconductor and the strained contact, whose strain energy is the learned potential's, at the chemical potentials given, which are in the middle of any range that is left free, and against the pure element for any added atoms. That with no reservoir has each cell at the potentials that favour it least, of those that the two crystals allow. A relaxation has settled once its forces are under 0.12 eV/Å and the next step promises under 0.03 eV, or once they are under 0.35 eV/Å and two steps have gained under 0.03 eV.", "check_against_measurements": {"summary": "This method failed its comparison with measurements on such contacts. Against published electron barriers of 28 contacts on ZnO and β-Ga₂O₃, it was 0.57 eV off (root mean square), and 0.28 eV too low on average. The difference between two contacts was 0.75 eV off, which is worse than the 0.25 eV of predicting none, as it makes barriers vary with the metal far more than measured ones do. Compounds and interface energies are unchecked. That comparison came before the search was made to favour stoichiometric faces, and a rerun of most of its cases was still worse than predicting none. The calculated gaps of ZnO and β-Ga₂O₃ are only 2.50 and 4.19 eV, against a measured 3.35 (as quoted in Allen's thesis, University of Canterbury, 2008) and 4.88 (as quoted by Mock et al., Physical Review B 96, 245205, 2017), so hole barriers are probably too low. So these values are this method's, and aren't known to be a real contact's.", "properties": {}}, "notes": ["every interface is clean and at 0 K; the search lets the outer 3 to 4 Å of each crystal mix, which for a reactive metal can take up most or all of the contact, as that may be only 11 Å thick", "the search is short and can miss the lowest arrangement, and the barriers have no image lowering or band bending", "the k-mesh is shifted to leave out the zone's centre, so states at a band's very edge aren't sampled; a negative barrier means that the Fermi level lies in the band, and its size is rough", "VASP supplied the band edges' small steps from the k-mesh to the true extrema, and the spin–orbit shift", "in choosing the cells, any more or less O than a stoichiometric face has was priced at whichever end of the semiconductor's range of chemical potentials favours it least"], "caution": "Some of these results are doubtful; see the notes after them.", "electron_barrier_eV": -0.24, "hole_barrier_eV": 2.74, "hse06_band_gap_eV": 2.5, "interface_energy_J_per_m2": -3.25, "interface_energy_with_no_reservoir_J_per_m2": 0.1, "values_are": "means over the cells", "cells_without_a_result": 0, "barrier_standard_error_eV": 0.26, "barrier_standard_error_is": "from the difference between a cell's two interfaces", "chemical_potentials_against_the_elements_eV": {"Zn": -1.64, "O": -1.64, "Ti": -0.82, "H": -0.41}, "cells": [{"contact_face": "(101)", "contact_strains_percent": [1.4, -0.6], "area_angstrom2": 33.8, "formula": "H41O36Ti24Zn29", "electron_barrier_eV": -0.36, "hole_barrier_eV": 2.86, "interface_energy_J_per_m2": -3.48, "rough_electron_barriers_at_the_semiconductors_upper_and_lower_faces_from_the_field_in_its_middle_eV": [-0.87, 0.15], "k_mesh": [6, 6, 1], "largest_force_eV_per_angstrom": 0.087, "relaxation_settled": true, "thickest_mixed_layer_angstrom": 1.5, "contact_atoms": 65, "contact_atoms_over_3.6_angstrom_from_the_semiconductors": 36, "structure_from_the_learned_potential": {"lattice_angstrom": [[3.239, 5.226, 0.0], [-3.239, 5.226, 0.0], [1.429, -0.737, 36.346]], "species": ["H", "H", "H", "H", "Ti", "Ti", "Ti", "Ti", "H", "H", "H", "H", "H", "H", "H", "H", "Ti", "Ti", "Ti", "Ti", "H", "O", "O", "O", "O", "O", "Zn", "Zn", "Zn", "O", "Zn", "O", "O", "O", "Zn", "Zn", "O", "O", "Zn", "Zn", "Zn", "O", "Zn", "O", "Zn", "O", "Zn", "O", "Zn", "O", "Zn", "O", "Zn", "O", "Zn", "O", "Zn", "O", "Zn", "O", "Zn", "O", "Zn", "O", "Zn", "O", "Zn", "O", "Zn", "O", "Zn", "O", "Zn", "Zn", "O", "O", "O", "Zn", "Zn", "O", "Zn", "O", "O", "O", "O", "Ti", "Ti", "Ti", "Ti", "O", "H", "H", "H", "H", "H", "H", "H", "H", "Ti", "Ti", "Ti", "Ti", "H", "H", "H", "H", "H", "H", "H", "H", "Ti", "Ti", "Ti", "Ti", "H", "H", "H", "H", "H", "H", "H", "H", "Ti", "Ti", "Ti", "Ti", "H", "H", "H", "H"], "cartesian_positions_angstrom": [[0.0, 9.13, -15.998], [0.0, 3.916, -15.991], [-1.619, 6.531, -15.981], [1.62, 6.531, -15.981], [1.619, 4.711, -15.372], [-1.619, 4.712, -15.371], [0.001, 2.163, -15.324], [0.002, 7.37, -15.326], [0.002, 0.349, -14.836], [0.003, 5.564, -14.805], [-1.629, 2.954, -14.668], [1.633, 2.954, -14.668], [-1.541, 4.612, -13.541], [1.54, 4.61, -13.541], [0.006, 7.423, -13.407], [-0.001, 2.294, -13.38], [0.002, 0.415, -13.01], [0.003, 5.623, -12.972], [-1.648, 2.945, -12.344], [1.644, 2.95, -12.342], [-0.0, 3.972, -12.072], [-0.002, 9.247, -12.016], [-1.637, 6.241, -11.922], [1.638, 6.241, -11.921], [-1.579, 3.194, -10.326], [1.572, 3.193, -10.324], [-1.626, 5.179, -10.148], [1.617, 5.178, -10.147], [-0.002, 7.816, -9.373], [-0.004, 5.839, -9.306], [-0.004, 2.543, -9.326], [-0.004, 0.574, -9.287], [-0.001, 8.432, -7.523], [-0.002, 3.217, -7.503], [-0.002, 5.196, -7.41], [-0.002, 10.406, -7.39], [1.616, 5.842, -6.53], [-1.62, 5.842, -6.53], [1.615, 7.82, -6.536], [-1.618, 7.82, -6.537], [1.619, 5.222, -4.638], [1.62, 3.243, -4.694], [-1.619, 5.222, -4.638], [-1.62, 3.243, -4.693], [0.0, 2.62, -3.74], [0.0, 0.64, -3.74], [0.0, 7.846, -3.74], [0.0, 5.866, -3.74], [0.0, 0.008, -1.87], [0.0, 8.479, -1.87], [0.0, 5.233, -1.87], [0.0, 3.253, -1.87], [1.619, 2.62, -0.935], [-1.619, 5.866, -0.935], [-1.619, 2.62, -0.935], [1.619, 5.866, -0.935], [-1.619, 5.233, 0.935], [-1.619, 3.253, 0.935], [1.619, 5.233, 0.935], [1.619, 3.253, 0.935], [0.0, 7.846, 1.87], [0.0, 5.866, 1.87], [0.0, 2.62, 1.87], [0.0, 0.64, 1.87], [0.0, 5.233, 3.74], [0.0, 3.253, 3.74], [0.0, 0.008, 3.74], [0.0, 8.479, 3.74], [-1.632, 2.615, 4.636], [1.643, 5.862, 4.677], [1.63, 2.616, 4.647], [-1.64, 5.864, 4.684], [1.741, 5.168, 6.476], [-1.702, 5.178, 6.495], [-1.69, 3.197, 6.588], [1.65, 3.186, 6.625], [0.024, 5.802, 7.188], [-0.039, 2.434, 7.215], [-0.001, 7.728, 7.619], [0.018, 0.557, 7.664], [0.085, 4.554, 8.588], [-0.141, 2.753, 9.428], [-0.015, 7.832, 9.603], [-1.49, 5.077, 9.639], [1.526, 5.179, 9.766], [0.071, 0.807, 9.755], [-1.735, 3.44, 10.78], [1.776, 3.488, 10.847], [-0.052, 6.168, 10.898], [-1.94, 6.846, 11.25], [0.03, 9.794, 11.345], [1.692, 6.879, 11.413], [-0.033, 4.268, 11.472], [0.05, 7.94, 11.964], [-1.675, 3.464, 12.694], [1.465, 3.474, 12.751], [-0.13, 6.045, 12.766], [-0.189, 0.788, 12.868], [-1.822, 6.861, 13.307], [-0.145, 9.476, 13.353], [-0.143, 4.282, 13.363], [1.493, 6.882, 13.37], [-1.769, 5.076, 13.979], [-0.156, 2.504, 13.989], [1.47, 5.087, 14.001], [-0.172, 7.673, 14.018], [1.434, 6.826, 15.277], [-0.187, 9.425, 15.264], [-0.182, 4.213, 15.273], [-1.812, 6.821, 15.267], [-0.195, 7.64, 15.908], [1.436, 5.037, 15.892], [-1.809, 5.035, 15.888], [-0.186, 2.426, 15.896], [-1.808, 3.247, 16.534], [-0.186, 0.635, 16.538], [-0.188, 5.852, 16.539], [1.431, 3.25, 16.542], [-0.193, 7.602, 17.821], [1.428, 4.992, 17.813], [-1.81, 4.994, 17.808], [-0.19, 2.377, 17.813], [1.427, 3.204, 18.449], [-0.192, 5.821, 18.451], [-0.192, 0.596, 18.451], [-1.812, 3.205, 18.443], [-0.188, 9.256, 19.064], [1.43, 6.645, 19.094], [-1.81, 6.642, 19.096], [-0.194, 4.03, 19.064]]}, "structure_relaxed_in_r2scan": {"lattice_angstrom": [[3.239, 5.226, 0.0], [-3.239, 5.226, 0.0], [1.409, -0.725, 36.224]], "species": ["H", "H", "H", "H", "Ti", "Ti", "Ti", "Ti", "H", "H", "H", "H", "H", "H", "H", "H", "Ti", "Ti", "Ti", "Ti", "H", "O", "O", "O", "O", "O", "Zn", "Zn", "Zn", "O", "Zn", "O", "O", "O", "Zn", "Zn", "O", "O", "Zn", "Zn", "Zn", "O", "Zn", "O", "Zn", "O", "Zn", "O", "Zn", "O", "Zn", "O", "Zn", "O", "Zn", "O", "Zn", "O", "Zn", "O", "Zn", "O", "Zn", "O", "Zn", "O", "Zn", "O", "Zn", "O", "Zn", "O", "Zn", "Zn", "O", "O", "O", "Zn", "Zn", "O", "Zn", "O", "O", "O", "O", "Ti", "Ti", "Ti", "Ti", "O", "H", "H", "H", "H", "H", "H", "H", "H", "Ti", "Ti", "Ti", "Ti", "H", "H", "H", "H", "H", "H", "H", "H", "Ti", "Ti", "Ti", "Ti", "H", "H", "H", "H", "H", "H", "H", "H", "Ti", "Ti", "Ti", "Ti", "H", "H", "H", "H"], "cartesian_positions_angstrom": [[-0.009, 9.139, -15.939], [-0.006, 3.919, -15.956], [-1.626, 6.537, -15.934], [1.612, 6.537, -15.935], [1.618, 4.72, -15.348], [-1.63, 4.716, -15.355], [-0.009, 2.172, -15.299], [-0.007, 7.394, -15.291], [-0.004, 0.367, -14.8], [-0.008, 5.579, -14.824], [-1.625, 2.977, -14.651], [1.611, 2.977, -14.65], [-1.591, 4.666, -13.53], [1.586, 4.668, -13.527], [-0.001, 7.448, -13.399], [-0.003, 2.245, -13.339], [0.002, 0.414, -12.959], [0.0, 5.619, -13.003], [-1.649, 2.939, -12.434], [1.647, 2.941, -12.44], [-0.0, 3.97, -12.103], [0.001, 9.252, -11.935], [-1.573, 6.247, -11.901], [1.576, 6.248, -11.899], [-1.549, 3.208, -10.345], [1.548, 3.209, -10.348], [-1.617, 5.175, -10.164], [1.616, 5.175, -10.163], [-0.001, 7.846, -9.448], [-0.001, 5.865, -9.302], [0.0, 2.549, -9.358], [-0.0, 0.58, -9.282], [-0.001, 8.435, -7.537], [-0.0, 3.226, -7.496], [-0.001, 5.208, -7.44], [-0.001, 10.41, -7.412], [1.618, 5.845, -6.525], [-1.619, 5.845, -6.525], [1.613, 7.825, -6.56], [-1.614, 7.825, -6.559], [1.618, 5.222, -4.654], [1.621, 3.242, -4.69], [-1.618, 5.222, -4.654], [-1.621, 3.241, -4.69], [0.0, 2.62, -3.74], [0.0, 0.64, -3.74], [0.0, 7.846, -3.74], [0.0, 5.866, -3.74], [0.0, 0.008, -1.87], [0.0, 8.479, -1.87], [0.0, 5.233, -1.87], [0.0, 3.253, -1.87], [1.619, 2.62, -0.935], [-1.619, 5.866, -0.935], [-1.619, 2.62, -0.935], [1.619, 5.866, -0.935], [-1.619, 5.233, 0.935], [-1.619, 3.253, 0.935], [1.619, 5.233, 0.935], [1.619, 3.253, 0.935], [0.0, 7.846, 1.87], [0.0, 5.866, 1.87], [0.0, 2.62, 1.87], [0.0, 0.64, 1.87], [0.0, 5.233, 3.74], [0.0, 3.253, 3.74], [0.0, 0.008, 3.74], [0.0, 8.479, 3.74], [-1.637, 2.627, 4.661], [1.643, 5.873, 4.664], [1.634, 2.627, 4.677], [-1.635, 5.874, 4.681], [1.768, 5.193, 6.469], [-1.645, 5.2, 6.506], [-1.69, 3.222, 6.603], [1.671, 3.215, 6.658], [0.068, 5.834, 7.233], [-0.035, 2.451, 7.208], [0.018, 7.762, 7.686], [0.065, 0.575, 7.692], [0.174, 4.548, 8.612], [-0.141, 2.737, 9.465], [0.013, 7.867, 9.691], [-1.412, 5.086, 9.67], [1.587, 5.202, 9.833], [0.119, 0.808, 9.709], [-1.649, 3.466, 10.827], [1.789, 3.51, 10.946], [-0.077, 6.183, 10.941], [-1.929, 6.852, 11.246], [0.076, 9.778, 11.414], [1.632, 6.893, 11.486], [0.003, 4.268, 11.509], [-0.029, 7.898, 12.082], [-1.67, 3.437, 12.721], [1.448, 3.449, 12.796], [-0.139, 6.004, 12.79], [-0.192, 0.774, 12.869], [-1.817, 6.84, 13.31], [-0.145, 9.456, 13.352], [-0.155, 4.252, 13.378], [1.482, 6.855, 13.388], [-1.78, 5.063, 13.976], [-0.164, 2.474, 13.974], [1.46, 5.069, 14.006], [-0.184, 7.663, 14.035], [1.402, 6.805, 15.288], [-0.216, 9.409, 15.278], [-0.208, 4.197, 15.278], [-1.84, 6.799, 15.263], [-0.227, 7.626, 15.895], [1.402, 5.022, 15.906], [-1.842, 5.016, 15.88], [-0.219, 2.404, 15.879], [-1.842, 3.234, 16.501], [-0.218, 0.621, 16.5], [-0.226, 5.841, 16.502], [1.396, 3.236, 16.493], [-0.226, 7.604, 17.79], [1.393, 4.996, 17.793], [-1.844, 4.991, 17.784], [-0.228, 2.38, 17.774], [1.393, 3.204, 18.388], [-0.228, 5.823, 18.401], [-0.229, 0.597, 18.397], [-1.849, 3.201, 18.396], [-0.23, 9.268, 18.977], [1.392, 6.645, 19.024], [-1.848, 6.647, 19.019], [-0.225, 4.041, 18.975]]}}, {"contact_face": "(101)", "contact_strains_percent": [5.9, -4.8], "area_angstrom2": 33.8, "formula": "H40O36Ti25Zn30", "electron_barrier_eV": -0.12, "hole_barrier_eV": 2.62, "interface_energy_J_per_m2": -3.01, "rough_electron_barriers_at_the_semiconductors_upper_and_lower_faces_from_the_field_in_its_middle_eV": [-0.06, -0.18], "k_mesh": [6, 6, 1], "largest_force_eV_per_angstrom": 0.095, "relaxation_settled": true, "thickest_mixed_layer_angstrom": 1.4, "contact_atoms": 65, "contact_atoms_over_3.6_angstrom_from_the_semiconductors": 40, "structure_from_the_learned_potential": {"lattice_angstrom": [[3.239, 5.226, 0.0], [-3.239, 5.226, 0.0], [-0.146, 1.409, 38.138]], "species": ["H", "H", "H", "H", "Ti", "Ti", "Ti", "Ti", "H", "H", "H", "H", "H", "H", "H", "Ti", "Ti", "Ti", "Ti", "H", "O", "O", "O", "O", "O", "Zn", "Zn", "Zn", "Zn", "O", "O", "O", "O", "Zn", "Zn", "O", "O", "Zn", "Zn", "Zn", "O", "Zn", "O", "Zn", "O", "Zn", "O", "Zn", "O", "Zn", "O", "Zn", "O", "Zn", "O", "Zn", "O", "Zn", "O", "Zn", "O", "Zn", "O", "Zn", "O", "Zn", "O", "Zn", "O", "Zn", "O", "Zn", "Zn", "O", "O", "O", "Zn", "O", "Zn", "Zn", "O", "Zn", "Ti", "O", "O", "O", "O", "Ti", "Ti", "Ti", "Ti", "H", "H", "H", "H", "H", "H", "H", "H", "Ti", "Ti", "Ti", "Ti", "H", "H", "H", "H", "H", "H", "H", "H", "Ti", "Ti", "Ti", "Ti", "H", "H", "H", "H", "H", "H", "H", "H", "Ti", "Ti", "Ti", "Ti", "H", "H", "H", "H"], "cartesian_positions_angstrom": [[0.029, 7.519, -16.0], [0.036, 2.28, -15.997], [-1.583, 4.883, -15.986], [1.654, 4.876, -15.98], [1.649, 6.712, -15.39], [-1.587, 6.709, -15.359], [0.036, 4.028, -15.316], [0.032, 9.273, -15.315], [0.025, 5.848, -14.847], [0.045, 0.638, -14.826], [-1.598, 3.239, -14.675], [1.667, 3.202, -14.575], [1.717, 6.824, -13.564], [0.046, 9.194, -13.432], [0.006, 3.878, -13.402], [0.035, 5.764, -13.03], [0.026, 0.561, -13.012], [1.651, 3.169, -12.424], [-1.629, 3.205, -12.404], [0.021, 2.216, -12.098], [-1.588, 5.192, -12.047], [1.643, 5.134, -12.038], [0.0, 7.376, -12.024], [-1.586, 3.198, -10.35], [1.576, 3.162, -10.34], [1.607, 5.12, -10.027], [-1.608, 5.16, -10.026], [0.0, 7.796, -9.428], [-0.01, 2.556, -9.363], [-0.006, 0.584, -9.277], [0.008, 5.829, -9.261], [-0.0, 8.427, -7.547], [-0.004, 3.207, -7.517], [-0.002, 10.395, -7.368], [-0.0, 5.179, -7.362], [-1.623, 5.84, -6.52], [1.621, 5.84, -6.518], [-1.614, 7.819, -6.552], [1.61, 7.818, -6.549], [1.62, 5.217, -4.626], [1.62, 3.239, -4.704], [-1.62, 5.219, -4.628], [-1.62, 3.241, -4.702], [0.0, 2.62, -3.74], [0.0, 0.64, -3.74], [0.0, 7.846, -3.74], [0.0, 5.866, -3.74], [0.0, 0.008, -1.87], [0.0, 8.479, -1.87], [0.0, 5.233, -1.87], [0.0, 3.253, -1.87], [1.619, 2.62, -0.935], [-1.619, 5.866, -0.935], [-1.619, 2.62, -0.935], [1.619, 5.866, -0.935], [-1.619, 5.233, 0.935], [-1.619, 3.253, 0.935], [1.619, 5.233, 0.935], [1.619, 3.253, 0.935], [0.0, 7.846, 1.87], [0.0, 5.866, 1.87], [0.0, 2.62, 1.87], [0.0, 0.64, 1.87], [0.0, 5.233, 3.74], [0.0, 3.253, 3.74], [0.0, 0.008, 3.74], [0.0, 8.479, 3.74], [-1.615, 2.601, 4.644], [1.62, 5.844, 4.699], [1.611, 2.645, 4.677], [-1.613, 5.887, 4.659], [-1.585, 5.222, 6.473], [1.644, 5.211, 6.553], [-1.624, 3.247, 6.512], [1.559, 3.231, 6.589], [0.038, 0.665, 7.423], [-0.024, 7.844, 7.404], [0.034, 5.87, 7.518], [-0.068, 2.642, 7.638], [-0.21, 4.661, 9.067], [0.191, 8.668, 9.184], [-2.649, 5.59, 9.259], [1.379, 8.053, 10.319], [0.046, 6.978, 11.431], [-0.322, 1.826, 11.5], [-1.743, 4.19, 11.666], [1.461, 4.314, 11.726], [-1.769, 6.143, 11.802], [-0.226, 8.68, 12.66], [1.497, 6.052, 12.673], [-0.047, 3.469, 12.694], [1.5, 2.413, 13.204], [3.181, 5.288, 13.215], [-0.206, 5.311, 13.226], [1.468, 7.841, 13.341], [-0.112, 8.682, 14.516], [-1.738, 6.056, 14.514], [1.503, 6.057, 14.54], [-0.119, 3.454, 14.549], [-0.139, 5.249, 15.122], [1.501, 2.599, 15.121], [3.142, 5.25, 15.126], [1.5, 7.85, 15.163], [1.504, 4.411, 15.764], [-0.116, 7.025, 15.775], [-1.737, 4.408, 15.78], [-0.117, 1.799, 15.78], [1.507, 2.659, 17.043], [3.133, 5.273, 17.047], [-0.116, 5.271, 17.045], [1.509, 7.884, 17.072], [-0.11, 1.834, 17.685], [1.509, 4.45, 17.676], [-1.73, 4.446, 17.689], [-0.112, 7.057, 17.684], [-0.11, 3.62, 18.322], [1.507, 6.233, 18.324], [-1.731, 6.233, 18.321], [-0.113, 8.844, 18.32], [-0.109, 1.872, 19.602], [1.509, 4.483, 19.6], [-1.729, 4.484, 19.6], [-0.111, 7.096, 19.602], [1.507, 6.269, 20.242], [-0.111, 3.665, 20.235], [-0.115, 8.891, 20.233], [-1.732, 6.271, 20.239], [-1.734, 2.832, 20.844], [-0.111, 5.445, 20.887], [-3.35, 5.445, 20.886], [-1.73, 8.052, 20.872]]}, "structure_relaxed_in_r2scan": {"lattice_angstrom": [[3.239, 5.226, 0.0], [-3.239, 5.226, 0.0], [-0.144, 1.387, 38.04]], "species": ["H", "H", "H", "H", "Ti", "Ti", "Ti", "Ti", "H", "H", "H", "H", "H", "H", "H", "Ti", "Ti", "Ti", "Ti", "H", "O", "O", "O", "O", "O", "Zn", "Zn", "Zn", "Zn", "O", "O", "O", "O", "Zn", "Zn", "O", "O", "Zn", "Zn", "Zn", "O", "Zn", "O", "Zn", "O", "Zn", "O", "Zn", "O", "Zn", "O", "Zn", "O", "Zn", "O", "Zn", "O", "Zn", "O", "Zn", "O", "Zn", "O", "Zn", "O", "Zn", "O", "Zn", "O", "Zn", "O", "Zn", "Zn", "O", "O", "O", "Zn", "O", "Zn", "Zn", "O", "Zn", "Ti", "O", "O", "O", "O", "Ti", "Ti", "Ti", "Ti", "H", "H", "H", "H", "H", "H", "H", "H", "Ti", "Ti", "Ti", "Ti", "H", "H", "H", "H", "H", "H", "H", "H", "Ti", "Ti", "Ti", "Ti", "H", "H", "H", "H", "H", "H", "H", "H", "Ti", "Ti", "Ti", "Ti", "H", "H", "H", "H"], "cartesian_positions_angstrom": [[0.022, 7.512, -15.977], [0.033, 2.285, -15.985], [-1.589, 4.893, -15.962], [1.645, 4.887, -15.964], [1.64, 6.712, -15.4], [-1.592, 6.713, -15.354], [0.033, 4.028, -15.319], [0.021, 9.257, -15.326], [0.017, 5.843, -14.822], [0.032, 0.628, -14.86], [-1.594, 3.229, -14.69], [1.644, 3.197, -14.611], [1.664, 6.783, -13.578], [0.017, 9.201, -13.442], [0.027, 3.961, -13.372], [0.008, 5.812, -12.985], [0.025, 0.602, -13.047], [1.692, 3.218, -12.462], [-1.649, 3.234, -12.575], [0.023, 2.243, -12.149], [-1.645, 5.219, -12.037], [1.684, 5.182, -12.006], [0.008, 7.399, -11.936], [-1.548, 3.216, -10.376], [1.563, 3.195, -10.354], [1.612, 5.145, -10.029], [-1.6, 5.149, -10.05], [0.022, 7.806, -9.519], [-0.008, 2.572, -9.379], [0.008, 0.602, -9.263], [0.005, 5.849, -9.245], [0.004, 8.428, -7.565], [0.001, 3.219, -7.497], [0.005, 10.395, -7.394], [0.001, 5.193, -7.383], [-1.622, 5.846, -6.51], [1.628, 5.843, -6.512], [-1.603, 7.824, -6.574], [1.608, 7.822, -6.57], [1.62, 5.216, -4.645], [1.622, 3.237, -4.695], [-1.62, 5.217, -4.644], [-1.621, 3.238, -4.693], [0.0, 2.62, -3.74], [0.0, 0.64, -3.74], [0.0, 7.846, -3.74], [0.0, 5.866, -3.74], [0.0, 0.008, -1.87], [0.0, 8.479, -1.87], [0.0, 5.233, -1.87], [0.0, 3.253, -1.87], [1.619, 2.62, -0.935], [-1.619, 5.866, -0.935], [-1.619, 2.62, -0.935], [1.619, 5.866, -0.935], [-1.619, 5.233, 0.935], [-1.619, 3.253, 0.935], [1.619, 5.233, 0.935], [1.619, 3.253, 0.935], [0.0, 7.846, 1.87], [0.0, 5.866, 1.87], [0.0, 2.62, 1.87], [0.0, 0.64, 1.87], [0.0, 5.233, 3.74], [0.0, 3.253, 3.74], [0.0, 0.008, 3.74], [0.0, 8.479, 3.74], [-1.614, 2.603, 4.666], [1.622, 5.849, 4.684], [1.611, 2.645, 4.692], [-1.613, 5.889, 4.65], [-1.575, 5.24, 6.487], [1.666, 5.232, 6.566], [-1.598, 3.263, 6.508], [1.592, 3.252, 6.572], [0.052, 0.694, 7.44], [0.0, 7.87, 7.441], [0.05, 5.893, 7.496], [-0.027, 2.666, 7.634], [-0.204, 4.692, 9.058], [0.227, 8.697, 9.193], [-2.588, 5.593, 9.269], [1.349, 8.044, 10.404], [0.026, 6.948, 11.432], [-0.368, 1.802, 11.484], [-1.776, 4.238, 11.719], [1.459, 4.292, 11.768], [-1.783, 6.192, 11.812], [-0.227, 8.657, 12.686], [1.475, 6.004, 12.721], [-0.084, 3.45, 12.739], [1.46, 2.419, 13.231], [3.122, 5.259, 13.272], [-0.17, 5.267, 13.295], [1.459, 7.824, 13.342], [-0.13, 8.701, 14.562], [-1.748, 6.077, 14.595], [1.488, 6.083, 14.581], [-0.139, 3.472, 14.587], [-0.148, 5.266, 15.174], [1.488, 2.617, 15.165], [3.125, 5.269, 15.169], [1.481, 7.864, 15.162], [1.494, 4.422, 15.789], [-0.131, 7.04, 15.783], [-1.752, 4.416, 15.768], [-0.132, 1.815, 15.784], [1.499, 2.676, 17.069], [3.114, 5.286, 17.067], [-0.115, 5.286, 17.072], [1.5, 7.897, 17.067], [-0.122, 1.844, 17.674], [1.499, 4.456, 17.684], [-1.738, 4.46, 17.666], [-0.116, 7.071, 17.673], [-0.121, 3.628, 18.278], [1.501, 6.244, 18.288], [-1.737, 6.243, 18.282], [-0.115, 8.855, 18.28], [-0.116, 1.862, 19.57], [1.505, 4.48, 19.567], [-1.734, 4.482, 19.558], [-0.114, 7.088, 19.57], [1.505, 6.257, 20.183], [-0.114, 3.657, 20.165], [-0.114, 8.884, 20.166], [-1.734, 6.266, 20.18], [-1.73, 2.818, 20.756], [-0.118, 5.437, 20.807], [-3.351, 5.439, 20.803], [-1.735, 8.047, 20.779]]}}], "notes_on_the_results": {"notes": ["in cells 1 and 2 one or more of the contact's atoms have at least four O neighbours, as in their oxide, which the mixed layer's thickness can miss; the barrier is that of this reacted interface", "in cells 1 and 2 the two interfaces together hold much more O than the semiconductor's formula gives, as the search could add and remove atoms; a real contact with less O to draw on could have another barrier", "at electron barriers under 0.37 eV the Fermi level is inside r²SCAN's own conduction band, whose electrons may hold the barrier up", "in 1 of its 2 cells the two crystals have mixed, so the interface isn't abrupt: the barrier there is that of the mixed layer found, and not of the contact's own crystal and face, and the interface energy includes the heat of that reaction, as far as this thin cell and short search let it go", "the search could add or remove atoms at the chemical potentials given, as if from a reservoir, and the interface energy includes what that gained; had the two crystals been their only source, with pure elements left over, the same cells would give 0.10 J/m², or less if those elements reacted in turn", "the learned potential has this contact's own cell up to 6% from r²SCAN's, so its choice of cells, and the strain energy that the interface energy rests on, are less sure"]}, "run_times": ["structure search with the learned potential PET-MAD, 2 runs (130 to 131 atoms): 650 to 993 s each on 16 vCPUs (AMD EPYC).", "r²SCAN relaxation in our DFT code, 2 runs (130 to 131 atoms): 100 to 145 s each on 16 vCPUs (Intel Xeon).", "r²SCAN single point in our DFT code (130 atoms): 768 s on 16 vCPUs (Intel Xeon).", "r²SCAN single point in our DFT code (131 atoms): 382 s on 16 vCPUs (Intel Xeon)."]}